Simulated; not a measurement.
{"material": "amorphous SiO₂/largely crystalline HfO₂ with an oxide layer of 75% Sc and 25% In", "family": "dipole layers between amorphous silica and largely crystalline hafnia", "design": {"dopant": "Sc", "codopant": "In", "share": 25}, "added_cations_1e14_per_cm2": {"In": 1.81, "Sc": 5.44}, "method": "Learned potentials made this structure. NEP89 quenched the two films, and PET-MAD relaxed them, and then, with every mass set to 25 u, melted the middle of the stack at 5000 K, held it at 3200 K for 4.5 ps, cooled it to 1400 K in 9 ps and then to 100 K, and relaxed it. r²SCAN at 500 eV (PAW, Γ point, dipole correction) then relaxed it for up to 12 steps, towards 0.12 eV/Å. Atoms tagged 0 stayed where the potentials put them, and those tagged 2 moved as one body. The undoped stacks' and crystalline oxides' values were calculated beforehand in the DFT code, with the same PAW files. A threshold shift is the vacuum step of a blank, which is the same stack with a layer of HfO₂, less this stack's.", "check_against_measurements": "This method missed its check: for six elements, differences between mean shifts were 0.32 V off, where 0.25 was allowed and predicting no change gives 0.44. That supports a large change's direction, and not its size. The other quantities are unchecked. No measured shift was compared for In. Measured with Sc alone, in other stacks: −0.05 V for a whole film of its oxide, with fixed charge taken out (Adachi et al., ECS Transactions 11(4), 157, 2007).", "limits": "There is no silicon channel, gate metal or fixed charge, and the layer was put at the interface by hand. The potentials have no explicit long-range electrostatics. PET-MAD's energies favour large dipoles more than r²SCAN's do, so it probably exaggerates differences between layers. The slab's free faces can set its gap. The melt's height is fixed by an assumed volume for each oxide, which the added thickness mostly repeats.", "note": "This is one small glass. Its step scatters from glass to glass by 0.6 to 1.2 V, depending on the layer, so only the mean of many is a prediction. A state's shares are as the DFT code divides it among the atoms, and another division would give other shares.", "zero_of_the_shifts": "The blank only adds HfO₂ to HfO₂, which should shift nothing, yet its vacuum step lies 0.26 ± 0.05 V from that of the stack with no layer, for an unknown cause. So the zero of these shifts is unsure by about that much, and those from the blank were mostly more negative than the measured ones. This layer's mean shift is negative from the blank and positive from the stack with no layer, so the calculation doesn't show which way it moves a threshold.", "threshold_shift_of_all_cells_V": {"mean": -0.006, "standard_error": 0.071, "cells": 124, "mean_from_the_stack_with_no_layer": 0.261}, "r2SCAN": {"vacuum_step_hafnia_less_silica_eV": -2.218, "slab_gap_eV": 3.528, "highest_filled_state_shares": {"O": 0.94, "Si": 0.04, "Hf": 0.0, "Sc": 0.02, "In": 0.0}, "lowest_empty_state_shares": {"O": 0.47, "Si": 0.0, "Hf": 0.32, "Sc": 0.04, "In": 0.18}, "threshold_shift_V": 1.444, "largest_force_left_eV_per_angstrom": 0.107, "dopants": {"In": {"effective_coordination_number": 4.57, "oxygen_bond_angstrom": 2.102, "share_of_its_oxygens_on_Si": 0.3, "share_of_its_oxygens_on_Hf": 0.7}, "Sc": {"effective_coordination_number": 5.05, "oxygen_bond_angstrom": 2.089, "share_of_its_oxygens_on_Si": 0.39, "share_of_its_oxygens_on_Hf": 0.71}}, "Si_O_Si_bridges": 41, "oxygens_on_one_Si": 14, "O_O_bonds": 0}, "structure_from_the_learned_potentials": {"cell_angstrom": [10.5, 10.5, 29.0], "elements": "O O O O O O Si O O O O Si O Si O O O O O O Si Si O O O Si O O Si Si O O Si O O O Si Si O O O Si O Si O Si O O O O O Si Si Si O O Si Si O Si O Si O Si O O O Si O O O Si O O O Hf O O O Hf Hf Hf O O O Hf Hf O O O O O O O O O O O Hf O O Hf O Hf O Hf O O Hf Hf O O Hf O O Hf Hf Hf O O O O O Hf Hf Hf O O O O O O Hf O O O Hf Hf O O Hf Hf O O O Sc O Sc Sc O Sc O O In O O In O Sc O O O Sc O", "tags": "10001101011011010100010001101011110100110100101110011000110110110010001012112222121121221212222111111221211221212112211222212111121221121112221211111111111111111111", "positions_angstrom": [[3.764, 7.024, 15.897], [0.661, 9.747, 8.282], [6.392, 0.08, 6.017], [7.056, 6.276, 7.907], [9.246, 1.686, 12.001], [6.473, 4.863, 9.946], [3.548, 4.322, 8.529], [3.369, 3.45, 15.447], [1.014, 5.761, 5.659], [1.3, 9.906, 10.892], [7.811, 0.73, 13.997], [2.032, 4.522, 5.958], [2.714, 8.12, 9.568], [7.794, 8.985, 9.518], [0.21, 8.219, 6.164], [8.431, 2.195, 9.588], [8.786, 9.761, 7.007], [3.384, 5.482, 9.577], [6.623, 9.384, 8.431], [3.448, 2.837, 9.176], [7.683, 5.137, 8.838], [6.631, 0.175, 13.036], [4.848, 4.446, 7.559], [6.923, 8.059, 6.082], [3.56, 4.6, 5.306], [9.807, 6.892, 9.41], [4.801, 6.897, 10.965], [0.083, 6.417, 8.07], [1.891, 9.597, 9.448], [8.781, 2.547, 8.031], [7.22, 8.103, 10.728], [6.177, 4.494, 14.869], [4.542, 10.293, 14.974], [5.224, 0.595, 13.732], [0.452, 0.403, 5.904], [0.066, 7.441, 10.664], [10.4, 6.648, 6.46], [6.131, 1.59, 6.584], [8.86, 8.056, 8.782], [8.88, 4.243, 15.269], [1.228, 3.154, 5.509], [1.566, 6.191, 13.084], [7.602, 1.926, 7.144], [0.953, 1.858, 6.47], [4.077, 0.887, 16.107], [5.069, 4.354, 5.953], [8.825, 5.679, 9.871], [6.634, 9.033, 12.997], [6.817, 0.882, 11.566], [2.431, 1.623, 7.079], [10.278, 2.245, 7.524], [9.372, 0.979, 13.49], [8.275, 1.163, 10.82], [3.51, 1.493, 8.272], [5.62, 2.829, 5.632], [5.017, 1.381, 7.738], [7.406, 7.785, 12.289], [5.736, 5.564, 11.23], [8.871, 6.285, 5.974], [3.245, 6.84, 10.419], [2.306, 6.431, 11.673], [7.275, 6.494, 6.315], [8.844, 7.524, 12.972], [3.053, 2.148, 16.336], [2.263, 4.556, 7.57], [8.531, 4.134, 7.899], [8.625, 10.212, 10.188], [10.399, 9.663, 6.836], [6.222, 5.468, 5.56], [3.064, 0.186, 9.081], [5.565, 9.269, 15.695], [7.186, 9.444, 6.896], [2.435, 9.203, 17.571], [4.009, 10.354, 23.682], [3.999, 1.584, 20.126], [9.151, 8.166, 19.544], [9.245, 2.707, 21.68], [7.505, 7.914, 23.636], [7.511, 10.356, 23.684], [5.756, 3.955, 23.264], [7.222, 4.136, 16.507], [7.508, 1.296, 22.159], [3.566, 2.462, 17.856], [0.686, 6.714, 16.103], [4.007, 2.661, 23.631], [10.229, 2.832, 16.281], [4.011, 6.541, 22.158], [9.258, 0.177, 21.87], [3.189, 9.583, 14.516], [4.006, 5.104, 23.69], [1.627, 1.205, 19.109], [2.251, 2.701, 21.679], [0.511, 5.1, 23.694], [9.253, 7.955, 21.679], [5.76, 0.178, 21.867], [7.372, 6.833, 20.07], [5.749, 7.817, 18.175], [8.84, 9.289, 17.631], [0.331, 5.479, 18.303], [7.581, 1.639, 19.952], [0.449, 6.702, 20.037], [5.761, 9.206, 23.256], [5.754, 2.704, 21.676], [5.724, 5.736, 19.338], [7.506, 5.105, 23.694], [9.42, 7.872, 16.288], [4.124, 6.824, 20.074], [0.501, 2.658, 23.635], [9.255, 3.955, 23.269], [5.722, 8.921, 19.806], [5.76, 5.425, 21.874], [6.975, 4.154, 19.615], [7.508, 6.544, 22.164], [5.982, 5.485, 17.347], [9.516, 1.447, 17.617], [2.262, 9.203, 23.257], [0.512, 6.538, 22.162], [5.699, 2.538, 19.346], [1.361, 7.722, 13.67], [2.267, 7.95, 21.672], [7.501, 2.662, 23.637], [4.015, 7.911, 23.63], [9.26, 5.428, 21.882], [2.26, 7.926, 19.422], [4.008, 1.292, 22.157], [2.046, 8.404, 15.574], [2.621, 5.406, 14.055], [0.454, 9.127, 19.322], [9.12, 4.134, 17.734], [0.517, 7.909, 23.628], [7.702, 7.082, 15.56], [2.26, 5.423, 21.872], [9.259, 9.207, 23.262], [9.308, 6.824, 18.002], [7.66, 9.526, 19.833], [0.509, 10.35, 23.687], [5.756, 7.366, 16.262], [2.446, 2.971, 19.566], [6.688, 2.449, 17.454], [2.256, 0.175, 21.868], [0.507, 1.29, 22.161], [2.258, 3.954, 23.264], [0.586, 3.892, 19.616], [5.761, 7.953, 21.672], [5.658, 0.239, 18.655], [2.472, 5.408, 16.137], [10.061, 1.966, 14.536], [3.56, 0.284, 18.461], [8.789, 5.559, 13.665], [1.532, 1.581, 16.379], [0.517, 10.479, 17.733], [4.935, 4.372, 11.951], [0.318, 9.341, 15.974], [4.439, 4.295, 13.859], [10.047, 10.063, 13.32], [1.162, 4.129, 16.934], [8.929, 3.274, 19.624], [6.826, 6.202, 12.378], [0.317, 8.756, 12.12], [2.207, 6.278, 18.163], [4.355, 4.132, 19.547], [3.729, 9.356, 19.834], [7.697, 0.462, 18.236], [0.14, 5.428, 13.137]]}, "structure_after_r2SCAN": {"cell_angstrom": [10.5, 10.5, 29.0], "elements": "O O O O O O Si O O O O Si O Si O O O O O O Si Si O O O Si O O Si Si O O Si O O O Si Si O O O Si O Si O Si O O O O O Si Si Si O O Si Si O Si O Si O Si O O O Si O O O Si O O O Hf O O O Hf Hf Hf O O O Hf Hf O O O O O O O O O O O Hf O O Hf O Hf O Hf O O Hf Hf O O Hf O O Hf Hf Hf O O O O O Hf Hf Hf O O O O O O Hf O O O Hf Hf O O Hf Hf O O O Sc O Sc Sc O Sc O O In O O In O Sc O O O Sc O", "tags": "10001101011011010100010001101011110100110100101110011000110110110010001012112222121121221212222111111221211221212112211222212111121221121112221211111111111111111111", "positions_angstrom": [[3.527, 7.468, 15.838], [0.661, 9.747, 8.282], [6.392, 0.08, 6.017], [7.056, 6.276, 7.907], [9.113, 1.796, 12.015], [6.48, 4.851, 9.936], [3.548, 4.322, 8.529], [3.188, 3.836, 15.354], [1.014, 5.761, 5.659], [1.291, 9.956, 10.861], [7.616, 0.8, 13.948], [2.032, 4.522, 5.958], [2.691, 8.148, 9.471], [7.803, 9.014, 9.518], [0.21, 8.219, 6.164], [8.416, 2.194, 9.575], [8.786, 9.761, 7.007], [3.37, 5.496, 9.562], [6.623, 9.384, 8.431], [3.448, 2.837, 9.176], [7.683, 5.137, 8.838], [6.467, 0.246, 12.948], [4.848, 4.446, 7.559], [6.923, 8.059, 6.082], [3.56, 4.6, 5.306], [9.811, 6.898, 9.413], [4.84, 6.978, 10.82], [0.083, 6.417, 8.07], [1.883, 9.617, 9.42], [8.781, 2.547, 8.031], [7.197, 8.187, 10.737], [6.008, 4.776, 14.77], [4.313, 10.658, 14.824], [5.045, 0.778, 13.512], [0.452, 0.403, 5.904], [0.049, 7.464, 10.681], [10.4, 6.648, 6.46], [6.131, 1.59, 6.584], [8.855, 8.06, 8.8], [8.75, 4.598, 15.093], [1.228, 3.154, 5.509], [1.538, 6.451, 12.978], [7.602, 1.926, 7.144], [0.953, 1.858, 6.47], [3.912, 1.32, 15.901], [5.069, 4.354, 5.953], [8.824, 5.685, 9.881], [6.462, 9.093, 12.982], [6.748, 0.87, 11.459], [2.431, 1.623, 7.079], [10.278, 2.245, 7.524], [9.185, 1.108, 13.518], [8.233, 1.181, 10.806], [3.51, 1.493, 8.272], [5.62, 2.829, 5.632], [5.017, 1.381, 7.738], [7.29, 7.867, 12.298], [5.709, 5.62, 11.154], [8.871, 6.285, 5.974], [3.27, 6.905, 10.327], [2.378, 6.593, 11.626], [7.275, 6.494, 6.315], [8.738, 7.63, 12.987], [2.873, 2.53, 16.218], [2.263, 4.556, 7.57], [8.531, 4.134, 7.899], [8.672, 10.216, 10.229], [10.399, 9.663, 6.836], [6.222, 5.468, 5.56], [3.064, 0.186, 9.081], [5.332, 9.688, 15.607], [7.186, 9.444, 6.896], [2.261, 9.612, 17.491], [3.825, 10.847, 23.551], [3.82, 2.056, 20.005], [8.958, 8.636, 19.413], [9.061, 3.201, 21.55], [7.321, 8.407, 23.506], [7.327, 10.85, 23.554], [5.572, 4.448, 23.134], [7.056, 4.608, 16.388], [7.324, 1.79, 22.029], [3.395, 2.848, 17.732], [0.468, 7.092, 16.037], [3.823, 3.154, 23.501], [10.056, 3.241, 16.19], [3.827, 7.035, 22.028], [9.074, 0.671, 21.74], [2.93, 9.975, 14.417], [3.822, 5.598, 23.559], [1.444, 1.662, 19.008], [2.067, 3.194, 21.549], [0.328, 5.594, 23.564], [9.069, 8.448, 21.548], [5.576, 0.672, 21.737], [7.19, 7.319, 19.949], [5.549, 8.263, 18.096], [8.647, 9.758, 17.5], [0.154, 5.956, 18.148], [7.384, 2.106, 19.838], [0.274, 7.168, 19.899], [5.577, 9.7, 23.126], [5.57, 3.198, 21.546], [5.54, 6.194, 19.212], [7.322, 5.599, 23.563], [9.194, 8.287, 16.162], [3.93, 7.282, 19.954], [0.318, 3.152, 23.504], [9.071, 4.449, 23.138], [5.552, 9.409, 19.693], [5.576, 5.919, 21.744], [6.813, 4.626, 19.464], [7.324, 7.038, 22.034], [5.73, 5.905, 17.221], [9.354, 1.94, 17.62], [2.078, 9.697, 23.127], [0.328, 7.032, 22.031], [5.518, 3.004, 19.203], [1.226, 7.966, 13.539], [2.083, 8.444, 21.542], [7.317, 3.156, 23.507], [3.831, 8.405, 23.499], [9.076, 5.922, 21.752], [2.096, 8.371, 19.292], [3.824, 1.786, 22.026], [1.837, 8.75, 15.467], [2.582, 5.784, 14.029], [0.264, 9.589, 19.22], [8.96, 4.61, 17.563], [0.333, 8.403, 23.498], [7.428, 7.529, 15.587], [2.076, 5.916, 21.741], [9.075, 9.701, 23.132], [9.115, 7.285, 17.892], [7.486, 10.013, 19.714], [0.326, 10.844, 23.557], [5.517, 7.811, 16.194], [2.255, 3.43, 19.419], [6.551, 2.916, 17.335], [2.072, 0.668, 21.738], [0.323, 1.784, 22.031], [2.074, 4.448, 23.134], [0.39, 4.35, 19.481], [5.577, 8.447, 21.542], [5.468, 0.703, 18.522], [2.399, 5.76, 16.093], [9.765, 2.15, 14.575], [3.37, 0.716, 18.373], [8.826, 5.597, 13.337], [1.352, 1.977, 16.273], [0.322, 10.893, 17.63], [4.852, 4.466, 11.867], [0.148, 9.724, 15.914], [4.293, 4.557, 13.752], [9.901, 10.208, 13.342], [1.016, 4.53, 16.844], [8.769, 3.69, 19.443], [6.776, 6.264, 12.317], [0.127, 8.951, 12.025], [2.054, 6.687, 18.063], [4.174, 4.59, 19.385], [3.551, 9.82, 19.752], [7.508, 0.915, 18.109], [0.191, 5.555, 12.973]]}, "run_times": ["melt and quench of 2 cells with the learned potential PET-MAD, 64 runs (164 atoms): 2,433 to 5,319 s each on 4 vCPUs (AMD EPYC, Intel Xeon).", "r²SCAN relaxation, 126 runs (164 atoms): 102 to 1,076 s each on 16 vCPUs (AMD EPYC, Intel Xeon).", "HSE06 single point, 4 runs (164 atoms): 652 to 1,494 s each on 16 vCPUs (AMD EPYC, Intel Xeon)."]}